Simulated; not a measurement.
{"what": "The passage of one Bi atom through monolayer h-BN with a single N vacancy.", "series": ["Metals through monolayer h-BN with a single N vacancy (the metal changes)", "Bi through openings in monolayer h-BN (the opening changes)"], "method": "Plane-wave PAW DFT in our DFT code, with a smooth cutoff about 510 eV, Gaussian smearing of 0.01 eV, a dipole correction and a search for lower electronic states at each minimum and top. Structures, and every value that names no other method, are from r²SCAN+rVV10 on Γ alone, at its own lattice constant. The values of HSE06+rVV10, rev-vdW-DF2, RPBE are single points at those structures, and not their own minima or saddles. HSE06's rVV10 has our DFT code's own fitted damping. RPBE has no dispersion. The periodic cell is neutral, with one guest, and the sheet free-standing, with no substrate, metal film or field. Energies are static, with no zero-point or thermal terms, and with collinear spin and no spin–orbit coupling.", "search": "The learned potential PET-MAD-S 1.6 proposed the structures: it dropped the atom on up to ten spots of each face (or of one, where they're alike) and put it at 16 random places in the sheet, all within 2.3 Å of the defect's middle, and relaxed 15 ways through, of which 3 had their minima relaxed in DFT. The minima and tops given here were then relaxed in r²SCAN+rVV10, with every atom free and the cell fixed, the tops by a climbing elastic band. The atom was also dropped into the widest channel in r²SCAN+rVV10 itself. The path is the lowest over all those hops, which may be joined through copies by symmetry. Hops that looked far lower than the highest weren't climbed. No path was tried on which the atom stays behind in place of one of the sheet's, so a lower route may exist.", "lab_check": "The barriers are unchecked, as we found no measured one for a metal's passage through a known opening. Against related measurements, mostly on supported sheets or bulk crystals, r²SCAN+rVV10 missed two of our marks. Taking a top under the free atom's energy plus 0.3 eV as passable, it gave 4 of 5 reported outcomes (3 of them inferred with DFT's help), but not the only one that was blocked, Au at bilayer silica. For K on graphene it gave a binding 46% (0.46 eV) stronger, and a height just over 7% lower, than those on graphite, against marks of 25% and 7%. It met our marks on 6 bond lengths in graphene's holes (1.2% off on average; 4 are EXAFS fits of N-doped carbon powders) and on adatoms' sites and magnetism (5 of 6 right, but not Co's site).", "known_errors": "The search can miss a lower path or minimum. A second one, with other random starts and twice the effort, moved 5 of 58 random cases' barriers by over 0.1 eV: one down by 0.4 eV (53%), and four up by 8 to 14%. Another learned potential led DFT to a barrier over 0.1 eV lower in 2 of 27 (by 4 to 5%), and to such a deeper minimum in 1 of 28 (by 7% of its binding). Cells about twice as large moved 10 barriers by 0.05 eV on average (1.5% of their mean, but 45% of the smallest), and their binding energies by up to 7%, though the cases that depend most on the k-mesh weren't among them. In 4 cases VASP, on the same structures, differed by up to 0.02 eV in the barrier (at most 8%) and up to 0.13 eV in the binding energy (29% of that one).", "definitions": "A minimum counts if the guest has pulled none of the sheet's atoms from its place and lies within 3.1 Å of the defect's axis, or else only where no other was found. A landing is the lowest such one that an atom dropped from that side relaxed into, which can lie within the sheet, or at which the proposed paths stopped at over 0.5 Å from the middle on that side, if the way from there has the same top. A barrier is the path's top over that landing, so it leaves out the energy to get away again afterwards. The binding energy is the free atom's and the empty sheet's, less that of the deepest minimum that counts, which needn't lie on the path. A height is over the sheet's middle plane, as that lies about the atom. The solid metal is rhombohedral Bi.", "empty_sheet": {"cell": "B36N35", "unstrained_lattice_constant_A": 2.499, "faces_are_alike": false, "widest_straight_channel_radius_to_the_nuclei_A": 1.39, "buckling_A": 0.49, "cell_moment_muB": {"r²SCAN+rVV10": 1.0, "HSE06+rVV10": 1.0, "rev-vdW-DF2": 1.0, "RPBE": 1.0}, "highest_filled_and_lowest_empty_level_from_the_upper_vacuum_eV": {"r²SCAN+rVV10": [-3.67, -2.22], "HSE06+rVV10": [-3.92, -2.13]}, "about": "This is the lowest form that was found from starts near the plain cut. One whose atoms have hopped to other sites could be lower.", "largest_move_as_the_opening_relaxed_A": 0.35}, "free_atom_moment_muB": {"r²SCAN+rVV10": 3.0, "HSE06+rVV10": 3.0, "rev-vdW-DF2": 3.0, "RPBE": 3.0}, "energies": {"barrier_from_above_eV": {"r²SCAN+rVV10": 7.92, "HSE06+rVV10": 7.72, "rev-vdW-DF2": 7.67, "RPBE": 7.83}, "barrier_from_below_eV": {"r²SCAN+rVV10": 7.92, "HSE06+rVV10": 7.72, "rev-vdW-DF2": 7.66, "RPBE": 7.82}, "binding_energy_eV": {"r²SCAN+rVV10": 3.34, "HSE06+rVV10": 3.68, "rev-vdW-DF2": 3.5, "RPBE": 2.75}, "top_over_the_free_atom_eV": {"r²SCAN+rVV10": 4.58, "HSE06+rVV10": 4.04, "rev-vdW-DF2": 4.17, "RPBE": 5.09}, "deepest_minimum_over_the_solid_metal_eV": {"r²SCAN+rVV10": -0.8}, "top_over_the_solid_metal_eV": {"r²SCAN+rVV10": 7.13}, "deepest_minimum_over_an_adatom_on_the_perfect_sheet_eV": {"r²SCAN+rVV10": -3.17, "HSE06+rVV10": -3.49, "rev-vdW-DF2": -3.32, "RPBE": -2.87}, "top_over_an_adatom_on_the_perfect_sheet_eV": {"r²SCAN+rVV10": 4.76, "HSE06+rVV10": 4.23, "rev-vdW-DF2": 4.35, "RPBE": 4.97}}, "agreement": {"barrier_from_above": "The 4 functionals span 0.25 eV (3% of r²SCAN+rVV10's value), and agree on the sign.", "binding_energy": "The 4 functionals span 0.93 eV (28% of r²SCAN+rVV10's value), and agree on the sign.", "top_over_the_free_atom": "The 4 functionals span 1.05 eV (23% of r²SCAN+rVV10's value), and agree on the sign."}, "rates": {"about": "log₁₀ of the passages a second of an atom at the upper landing, by Arrhenius's law with an assumed, and not calculated, attempt frequency of 10¹³ per second. It leaves out getting away on the far side, and the atom's leaving by easier ways.", "at_100_C": {"r²SCAN+rVV10": -94.0, "HSE06+rVV10": -91.3, "rev-vdW-DF2": -90.6, "RPBE": -92.8, "spread_in_decades": 3.4}, "at_400_C": {"r²SCAN+rVV10": -46.3, "HSE06+rVV10": -44.8, "rev-vdW-DF2": -44.4, "RPBE": -45.6, "spread_in_decades": 1.9}}, "landing_from_above": {"height_A": 1.98, "nearest_neighbours_A": {"B": [2.31, 2.31, 2.31]}, "guest_hirshfeld_moment_muB": 0.0, "guest_bader_charge_e": 0.08, "largest_move_of_a_sheet_atom_A": 1.17, "cell_moment_muB": {"r²SCAN+rVV10": 0.0, "HSE06+rVV10": 0.0, "rev-vdW-DF2": 0.0, "RPBE": 0.0}, "highest_filled_and_lowest_empty_level_from_the_upper_vacuum_eV": {"r²SCAN+rVV10": [-5.37, -2.05], "HSE06+rVV10": [-5.8, -1.86]}}, "landing_from_below": {"height_A": -1.98, "nearest_neighbours_A": {"B": [2.31, 2.31, 2.31]}, "guest_hirshfeld_moment_muB": 0.0, "guest_bader_charge_e": 0.08, "largest_move_of_a_sheet_atom_A": 1.0, "cell_moment_muB": {"r²SCAN+rVV10": 0.0, "HSE06+rVV10": 0.0, "rev-vdW-DF2": 0.0, "RPBE": 0.0}, "highest_filled_and_lowest_empty_level_from_the_upper_vacuum_eV": {"r²SCAN+rVV10": [-5.28, -1.97], "HSE06+rVV10": [-5.73, -1.8]}}, "top_of_the_path": {"height_A": 0.05, "nearest_neighbours_A": {"B": [1.99, 1.99, 1.99]}, "guest_hirshfeld_moment_muB": 0.0, "guest_bader_charge_e": -0.17, "largest_move_of_a_sheet_atom_A": 1.53, "cell_moment_muB": {"r²SCAN+rVV10": 0.0, "HSE06+rVV10": 0.0, "rev-vdW-DF2": 0.0, "RPBE": 0.0}, "highest_filled_and_lowest_empty_level_from_the_upper_vacuum_eV": {"r²SCAN+rVV10": [-4.52, -1.41], "HSE06+rVV10": [-4.8, -1.34]}, "energy_of_bending_the_sheet_alone_eV": 6.45}, "path": {"about": "From above to below, in r²SCAN+rVV10. Energies count from the landing from above, and the images' include the smearing's entropy.", "steps": [{"minimum_eV": 0.0, "height_A": 1.98, "nearest_neighbours_A": {"B": [2.31, 2.31, 2.31]}}, {"hop": "climbed", "top_eV": 7.92, "images_height_A": [1.98, 1.73, 0.05, -1.28, -1.74, -1.9, -1.95, -1.98], "images_eV": [0.0, 0.84, 7.92, 4.01, 1.89, 0.77, 0.28, 0.0], "images_cell_moment_muB": [0, 0, 0, 0, 0, 0, 0, 0]}, {"minimum_eV": 0.0, "height_A": -1.98, "nearest_neighbours_A": {"B": [2.31, 2.31, 2.31]}}], "crosses_this_far_from_the_axis_A": 0.0, "higher_paths_tops_eV": [8.12, 8.18]}, "structures": {"about": "Cartesian positions in Å, from r²SCAN+rVV10, of the guest and of 24 of the sheet's atoms about its way.", "cell": [[14.996, 0.0, 0.0], [-7.498, 12.987, 0.0], [0.0, 0.0, 14.0]], "empty": ["B -1.09 0.70 0.12", "B -2.47 2.87 -0.01", "N -1.21 2.15 -0.03", "B 1.24 -3.60 -0.13", "B 0.00 -1.43 -0.35", "N 1.23 -2.14 -0.17", "B 1.09 0.70 0.12", "N 2.39 0.00 0.14", "B 0.00 2.91 -0.05", "N 1.21 2.15 -0.03", "N 0.00 4.34 -0.08", "B 2.47 -1.44 0.01", "N 3.73 -2.16 0.04", "B 3.68 0.71 0.12", "B 2.47 2.87 -0.01", "N 3.72 2.15 0.07", "N -3.73 -2.16 0.03", "B -3.68 0.71 0.12", "N -2.39 0.00 0.14", "N -3.72 2.15 0.07", "B -1.24 -3.60 -0.13", "N 0.00 -4.33 -0.15", "B -2.47 -1.44 0.00", "N -1.23 -2.14 -0.17"], "landing_from_above": ["Bi -0.01 0.00 2.43", "B -1.43 0.83 0.80", "B -2.51 2.90 0.07", "N -1.28 2.19 0.37", "B 1.26 -3.62 0.08", "B 0.00 -1.65 0.81", "N 1.26 -2.20 0.37", "B 1.43 0.83 0.81", "N 2.54 0.01 0.38", "B 0.00 2.89 0.30", "N 1.28 2.19 0.38", "N 0.00 4.32 0.06", "B 2.50 -1.45 0.31", "N 3.74 -2.16 0.06", "B 3.76 0.72 0.08", "B 2.51 2.90 0.08", "N 3.75 2.17 0.01", "N -3.74 -2.16 0.04", "B -3.76 0.72 0.06", "N -2.54 0.01 0.36", "N -3.75 2.17 -0.01", "B -1.25 -3.62 0.07", "N 0.00 -4.33 0.00", "B -2.50 -1.45 0.29", "N -1.26 -2.20 0.36"], "landing_from_below": ["Bi 0.00 -0.01 -2.42", "B -1.43 0.82 -0.80", "B -2.51 2.90 -0.08", "N -1.28 2.19 -0.37", "B 1.26 -3.62 -0.05", "B 0.00 -1.65 -0.79", "N 1.26 -2.20 -0.35", "B 1.43 0.82 -0.81", "N 2.54 0.01 -0.37", "B 0.00 2.89 -0.30", "N 1.28 2.19 -0.38", "N 0.00 4.32 -0.06", "B 2.50 -1.45 -0.28", "N 3.74 -2.16 -0.04", "B 3.76 0.72 -0.08", "B 2.51 2.90 -0.09", "N 3.75 2.17 -0.02", "N -3.74 -2.16 -0.04", "B -3.76 0.72 -0.07", "N -2.54 0.01 -0.36", "N -3.75 2.17 -0.01", "B -1.25 -3.62 -0.06", "N 0.00 -4.33 0.01", "B -2.50 -1.45 -0.28", "N -1.26 -2.20 -0.34"], "top_of_the_path": ["Bi 0.00 0.00 0.81", "B -1.71 0.99 1.09", "B -2.58 3.00 0.28", "N -1.41 2.39 0.83", "B 1.30 -3.73 0.28", "B 0.00 -1.97 1.09", "N 1.37 -2.41 0.83", "B 1.71 0.99 1.09", "N 2.77 0.02 0.83", "B 0.00 2.99 0.66", "N 1.41 2.39 0.83", "N 0.00 4.36 0.18", "B 2.59 -1.49 0.67", "N 3.77 -2.18 0.18", "B 3.89 0.74 0.28", "B 2.58 3.00 0.28", "N 3.80 2.19 0.11", "N -3.77 -2.18 0.18", "B -3.89 0.74 0.28", "N -2.77 0.02 0.83", "N -3.80 2.19 0.11", "B -1.30 -3.73 0.28", "N 0.00 -4.39 0.12", "B -2.59 -1.49 0.66", "N -1.37 -2.41 0.83"]}, "run_times": ["relaxation with r²SCAN+rVV10 in our DFT code (2 atoms): 4 s on 8 vCPUs (AMD EPYC).", "starting structures, relaxed by the learned potential PET-MAD-S 1.6 (71 atoms): 65 s on 4 vCPUs (AMD EPYC).", "r²SCAN+rVV10 relaxations in our DFT code, with searches for lower electronic states, 19 runs (71 to 72 atoms): 60 to 179 s each on 16 vCPUs (AMD EPYC).", "a search for resting places and paths, by the learned potential PET-MAD-S 1.6 (72 atoms): 820 s on 8 vCPUs (AMD EPYC).", "r²SCAN+rVV10 climbing elastic band in our DFT code, with a search for lower electronic states at its top, 3 runs (72 atoms): 147 to 358 s each on 16 vCPUs (AMD EPYC).", "single points in our DFT code, with searches for lower electronic states, by r²SCAN+rVV10, rev-vdW-DF2, RPBE, 5 runs (1 to 72 atoms): 50 to 79 s each on 16 vCPUs (AMD EPYC).", "HSE06+rVV10 single point in our DFT code, started from r²SCAN+rVV10's, with searches for lower electronic states, 4 runs (1 to 72 atoms): 16 to 23 s each on one H200.", "HSE06+rVV10 single point in our DFT code, started from r²SCAN+rVV10's, with searches for lower electronic states (72 atoms): 22 s on one H100.", "single points in our DFT code, with searches for lower electronic states, by r²SCAN+rVV10 (71 atoms): 43 s on 16 vCPUs (AMD EPYC).", "r²SCAN+rVV10 relaxation of the solid metal in our DFT code (2 atoms): 11 s on 8 vCPUs (AMD EPYC)."]}